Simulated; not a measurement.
{"formula": "Sr2SeO5", "space_group": "I4mm", "property": "second-order optical susceptibility", "method": {"name": "r²SCAN perturbation theory to third order, for the electrons at low frequency with the ions held", "program": "The DFT code, with our own scripts for the figures over directions", "known_error": "In our tests on 17 crystals with gaps over 1.5 eV in r²SCAN, a main entry was typically 15% from the one measured with infrared light and at worst 3 times it, in NaNO₂, and small entries were far rougher."}, "notes": ["The response has local fields but no excitons, and keeps r²SCAN's own gap, which is about 2.6 eV on its k-mesh, though a mesh can miss the band edges.", "d is half of χ⁽²⁾, in Voigt's notation with x, y and z along a, b and c. Symmetry, and Kleinman's at low frequency, gives the entries that aren't listed, and all change sign in the inverted crystal.", "A powder's d is Kurtz and Perry's root mean square over orientations, which ignores phase matching. The largest d is a size, without its sign.", "Miller's ratio is the powder's d over the cube of the mean linear susceptibility.", "The remaining notes are on the crystal's structure and ground state.", "The gap in r²SCAN is typically 20 to 30% too narrow, by our tests."], "caution": "The crystal's structure or ground state is in some doubt; see the notes after the results.", "values": {"powder_d_pm_per_V": 0.59, "largest_d_with_pump_and_harmonic_polarised_alike_pm_per_V": 0.63, "light_polarised_for_that_d": "at θ = 61° from z, at any φ", "d_pm_per_V": {"d31": 0.62, "d33": -0.58}, "refractive_indices_for_light_polarised": {"across c": 1.788, "along c": 1.714}, "miller_ratio_pm_per_V": 0.062}, "structure": {"cell": {"a": 5.742, "c": 7.209}, "sites": [["Sr", "4b", 0, 0.5, 0], ["Se", "2a", 0, 0, 0.2314], ["O", "2a", 0, 0, 0.0017], ["O", "8c", 0.2128, 0.2128, 0.2826]], "relaxed_in": "r²SCAN", "starting_structure": "a calculated one from the Alexandria database"}, "ground_state": {"method": "r²SCAN", "program": "dft", "energy_above_hull_meV_per_atom": 89, "magnetic_order": "none"}, "notes_on_the_results": {"notes": ["The remaining notes are on the crystal's structure and ground state.", "In a separate calculation of its elastic constants at 0 K, a strain lowered the structure's energy, so it came out mechanically unstable. These values are for it undistorted."]}, "run_times": {"this_property": ["r²SCAN DFPT Raman tensors and χ⁽²⁾ with their ground state (8 atoms, 5×5×5 k-mesh, further k-points of its own for the field's response): 19 s on 16 vCPUs (Intel Xeon)."]}}